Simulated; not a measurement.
{"formula": "C11H9N5O", "space_group": "P2_1", "property": "band gap", "method": {"name": "HSE06, without phonons or spin–orbit coupling, but for the values that name the coupling", "program": "dft", "known_error": ""}, "notes": ["Coordinates of k are in the reciprocal axes of the conventional cell."], "structure": {"cell": {"a": 4.536, "b": 18.924, "c": 5.8, "beta": 101.52}, "sites": [["C", "2a", 0.0479, 0, 0.343], ["C", "2a", 0.0551, 0.9612, 0.5483], ["C", "2a", 0.1395, 0.2018, 0.7764], ["C", "2a", 0.1161, 0.7317, 0.3657], ["C", "2a", 0.1389, 0.4044, 0.4552], ["C", "2a", 0.1188, 0.6575, 0.6606], ["C", "2a", 0.1892, 0.2431, 0.9833], ["C", "2a", 0.1556, 0.4798, 0.8587], ["C", "2a", 0.2467, 0.0637, 0.3445], ["C", "2a", 0.275, 0.1415, 0.6935], ["C", "2a", 0.3416, 0.4223, 0.8457], ["H", "2a", 0.133, 0.3723, 0.2988], ["H", "2a", 0.2113, 0.9755, 0.7086], ["H", "2a", 0.174, 0.509, 1.022], ["H", "2a", 0.2079, 0.6372, 0.8363], ["H", "2a", 0.2616, 0.0795, 0.1661], ["H", "2a", 0.3661, 0.2391, 0.1387], ["H", "2a", 0.3839, 0.82, 0.299], ["H", "2a", 0.4719, 0.053, 0.445], ["H", "2a", 0.5026, 0.4044, 0.9993], ["O", "2a", 0.4883, 0.1061, 0.7985], ["N", "2a", 0.0183, 0.7933, 0.0323], ["N", "2a", 0.1305, 0.1236, 0.4606], ["N", "2a", 0.203, 0.7856, 0.2452], ["N", "2a", 0.2527, 0.7104, 0.5833], ["N", "2a", 0.3359, 0.3854, 0.649]], "relaxed_in": "r²SCAN+rVV10", "starting_structure": "a measured one from the Crystallography Open Database"}, "values": {"band_gap_eV": 3.96, "gap_type": "indirect", "valence_top_at": "zone-boundary point k = (0.5, 0, 0)", "conduction_bottom_at": "zone-boundary point k = (0, 0, 0.5)", "least_direct_gap_eV": 4.19, "least_direct_gap_at": "Γ", "band_gap_with_spin_orbit_eV": 3.96}, "ground_state": {"method": "r²SCAN+rVV10", "program": "dft", "energy_above_hull_meV_per_atom": 221, "band_gap_eV": 3.13, "magnetic_order": "none"}, "notes_on_the_results": {"notes": ["Spin–orbit coupling doesn't change the gap in r²SCAN on this structure, and so is taken not to change HSE06's."]}, "run_times": {"this_property": ["HSE06 single point with band energies (52 atoms, 12 k-points, bands at 7 k-points): 28 s on 16 vCPUs (AMD EPYC).", "r²SCAN single point, 2 runs (52 atoms): 10 s (20 k-points) and 21 s (96 k-points) on 16 vCPUs (AMD EPYC).", "r²SCAN single point with band energies, 3 runs (52 atoms, 20 k-points): from 10 s (bands at 10 k-points) to 23 s (bands at 61 k-points) on 16 vCPUs (AMD EPYC), summing to 50 s.", "r²SCAN+SOC single point with band energies (52 atoms, 20 k-points, with a search for the band edges over many further k-points): 84 s on 16 vCPUs (AMD EPYC).", "Together these used 51 vCPU-minutes.", "Of these, the runs added for a study of the band edges with spin–orbit coupling (methods run: r²SCAN, r²SCAN+SOC) used 44 vCPU-minutes.", "A calculation may also rest on runs that weren't added for it."]}}